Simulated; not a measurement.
{"formula": "TaMnIrGa", "space_group": "F-43m", "property": "effective masses", "method": {"name": "r²SCAN without spin–orbit coupling or phonons, as the bare bands' conductivity masses, averaged over each edge's carriers at 300 K", "program": "The DFT code and BoltzTraP2 26.3.1", "known_error": "We have no test on the edges of a gap that may lie between d levels, whose masses depend strongly on the functional."}, "notes": ["The distance to the next band is the least at one k-point, among the states within 0.1 eV of the edge.", "The remaining notes are on the crystal's structure and ground state.", "In an intermetallic compound, boride, carbide or silicide of a transition metal, the gap in r²SCAN can be too wide as well as too narrow."], "caution": "Some of these results are doubtful; see the notes after them.", "values": {"electron_mass_mₑ": 0.33, "electron_density_of_states_mass_mₑ": 0.73, "effective_density_of_conduction_states_at_300_K_per_cm3": 1.6e+19, "conduction_bottom_at": "X", "distance_to_the_next_conduction_band_eV": 0.35, "hole_mass_mₑ": 0.46, "hole_density_of_states_mass_mₑ": 0.87, "effective_density_of_valence_states_at_300_K_per_cm3": 2.1e+19, "valence_top_at": "Γ", "distance_to_the_next_valence_band_eV": 0.0}, "structure": {"cell": {"a": 6.085}, "sites": [["Ta", "4a", 0, 0, 0], ["Mn", "4c", 0.25, 0.25, 0.25], ["Ir", "4d", 0.75, 0.75, 0.75], ["Ga", "4b", 0.5, 0.5, 0.5]], "relaxed_in": "r²SCAN", "starting_structure": "a calculated one from the Open Quantum Materials Database"}, "ground_state": {"method": "r²SCAN", "program": "dft", "energy_above_hull_meV_per_atom": 75, "magnetic_order": "none"}, "notes_on_the_results": {"notes": ["Three bands meet at the valence top, to within 5 meV.", "The gap of these bands, 0.27 eV, is well under HSE06's with spin–orbit coupling, 0.90, but HSE06 can overstate the gaps of such compounds, so either may be the nearer."]}, "run_times": {"this_property": ["r²SCAN single point with band energies, 6 runs (4 atoms, 7×7×7 k-mesh): from 8 s (bands at 45 k-points) to 14 s (bands at 320 k-points) on 4 vCPUs (AMD EPYC), summing to 62 s.", "BoltzTraP2, band interpolation and Boltzmann transport (4 atoms, 6 bands, 271 irreducible k-points): 29 s on 4 vCPUs (AMD EPYC).", "Together these used 6.1 vCPU-minutes."]}}